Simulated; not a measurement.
{"material": "Ta₂B on CdS(0001)", "family": "metallic compounds on III–V and II–VI semiconductors", "design": {"semiconductor": "CdS", "face": "(0001)", "contact": "Ta2B"}, "name": "Ta₂B on CdS(0001)", "semiconductor": "CdS", "semiconductor_face": "(0001)", "contact": "Ta2B", "contact_structure": "relaxed from COD 1511330", "contact_space_group": "I4/mcm", "spin": "none, so any magnetic order is left out", "terminating_element": null, "segregated_element": null, "method": "Periodic cells of alternating semiconductor and contact, each with two interfaces and its own orientation of the contact, which takes the strain. The learned potential PET-MAD chose each cell's endings and arrangement. Our DFT code then relaxed all but the semiconductor's middle in r²SCAN (PAW, 480 eV). A barrier joins r²SCAN's Fermi level to the bulk's HSE06 band edges through the electrostatic potential in that middle, with spin–orbit coupling in the valence edge. It is the named face's, and the interface energy is the mean of that face's and the opposite one's. The interface energy is against the bulk semiconductor and the strained contact, whose strain energy is the learned potential's, at the chemical potentials given, which are in the middle of any range that is left free, and against the pure element for any added atoms. That with no reservoir has each cell at the potentials that favour it least, of those that the two crystals allow. A relaxation has settled once its forces are under 0.12 eV/Å and the next step promises under 0.03 eV, or once they are under 0.35 eV/Å and two steps have gained under 0.03 eV.", "check_against_measurements": {"summary": "This method failed its comparison with measurements on such contacts. Against 47 published barriers of cleanly laid contacts on III–V crystals, nearly all pure metals and two on an antimony-covered face, it was 0.30 eV off (root mean square), and 0.19 eV too low on average. The difference between two contacts on one crystal was 0.22 eV off, which is worse than the 0.17 eV of predicting none, though the difference between two semiconductors under one metal did beat that. These compounds, the ordered alloys and interface energies are unchecked. So these values are this method's, and aren't known to be a real contact's.", "properties": {}}, "notes": ["with one cell, the barrier is that of the arrangement found, and another search could give a different one", "on this polar face the barrier is rough, as the potential's slope in the semiconductor's middle is followed in a straight line to the face", "every interface is clean and at 0 K; the search lets the outer 3 to 4 Å of each crystal mix, which for a reactive metal can take up most or all of the contact, as that may be only 11 Å thick", "the search is short and can miss the lowest arrangement, and the barriers have no image lowering or band bending", "the k-mesh is shifted to leave out the zone's centre, so states at a band's very edge aren't sampled; a negative barrier means that the Fermi level lies in the band, and its size is rough", "VASP supplied the band edges' small steps from the k-mesh to the true extrema, and the spin–orbit shift", "the search could add or remove outer atoms, so the element that meets the contact needn't be the one that usually ends this face", "the comparison with measurements above has no II–VI crystal; in a separate one, electron barriers on ZnS, ZnTe and CdTe were nearly 0.4 eV too low"], "caution": "Some of these results are doubtful; see the notes after them.", "electron_barrier_eV": 0.12, "hole_barrier_eV": 2.04, "hse06_band_gap_eV": 2.16, "interface_energy_J_per_m2": 0.72, "interface_energy_with_no_reservoir_J_per_m2": 2.05, "values_are": "means over the cells", "cells_without_a_result": 0, "barrier_standard_error_eV": 0.14, "barrier_standard_error_is": "from the 0.14 eV by which such a contact's cells usually scatter", "chemical_potentials_against_the_elements_eV": {"Cd": -0.81, "S": -0.81, "Ta": -0.44, "B": -0.88}, "cells": [{"contact_face": "(110)", "contact_strains_percent": [1.9, -1.0], "area_angstrom2": 60.2, "formula": "B18Cd28S36Ta44", "electron_barrier_eV": 0.12, "hole_barrier_eV": 2.04, "interface_energy_J_per_m2": 0.72, "rough_electron_barrier_at_the_opposite_face_eV": -0.35, "k_mesh": [4, 4, 1], "largest_force_eV_per_angstrom": 0.12, "relaxation_settled": true, "thickest_mixed_layer_angstrom": 0.5, "contact_atoms": 62, "contact_atoms_over_3.6_angstrom_from_the_semiconductors": 43, "structure_from_the_learned_potential": {"lattice_angstrom": [[8.341, 0.0, 0.0], [-4.17, 7.223, 0.0], [3.995, -2.905, 39.998]], "species": ["Ta", "Ta", "Ta", "B", "B", "B", "B", "B", "B", "Ta", "Ta", "Ta", "Ta", "Ta", "Ta", "Ta", "Ta", "Ta", "S", "S", "S", "S", "S", "S", "Cd", "Cd", "Cd", "Cd", "S", "S", "S", "S", "Cd", "Cd", "Cd", "Cd", "S", "S", "S", "S", "Cd", "Cd", "Cd", "Cd", "S", "S", "S", "S", "Cd", "Cd", "Cd", "Cd", "S", "S", "S", "S", "Cd", "Cd", "Cd", "Cd", "S", "S", "S", "S", "Cd", "Cd", "Cd", "Cd", "S", "S", "S", "S", "Cd", "Cd", "Cd", "Cd", "S", "S", "S", "S", "S", "Ta", "Ta", "S", "Ta", "Ta", "Ta", "Ta", "Ta", "Ta", "Ta", "Ta", "Ta", "B", "B", "B", "B", "B", "B", "Ta", "Ta", "Ta", "Ta", "Ta", "Ta", "Ta", "Ta", "Ta", "Ta", "Ta", "Ta", "B", "B", "B", "B", "B", "B", "Ta", "Ta", "Ta", "Ta", "Ta", "Ta", "Ta", "Ta", "Ta"], "cartesian_positions_angstrom": [[0.254, 2.384, -17.17], [0.258, 7.188, -17.172], [4.431, 4.769, -17.147], [4.176, 7.126, -16.534], [2.533, 6.177, -16.518], [2.53, 1.355, -16.513], [4.205, 2.326, -16.494], [-0.024, 4.675, -16.46], [-1.671, 3.731, -16.438], [-1.878, 6.054, -15.73], [6.45, 1.299, -15.724], [2.297, 3.669, -15.722], [0.916, 1.259, -14.681], [0.94, 5.991, -14.659], [3.744, 5.995, -14.535], [3.718, 1.212, -14.518], [5.1, 3.602, -14.433], [-0.486, 3.631, -14.352], [6.432, 0.4, -13.411], [-1.994, 6.858, -13.379], [0.474, 2.16, -12.441], [0.465, 5.116, -12.435], [4.14, 5.073, -12.298], [4.16, 2.128, -12.306], [-1.912, 3.635, -11.726], [2.271, 3.617, -11.294], [8.093, 0.119, -11.217], [-0.268, 7.126, -11.188], [-2.033, 3.61, -9.157], [2.113, 3.594, -8.819], [8.306, 0.004, -8.783], [4.119, 0.01, -8.757], [4.269, 2.473, -8.033], [-0.033, 2.458, -8.022], [-2.128, 5.913, -8.018], [2.044, 5.988, -8.001], [2.085, 6.019, -5.5], [4.17, 2.408, -5.5], [-2.085, 6.019, -5.5], [0.0, 2.408, -5.5], [0.0, 0.0, -4.666], [-2.085, 3.612, -4.666], [4.17, 0.0, -4.666], [2.085, 3.612, -4.666], [0.0, 0.0, -2.112], [-2.085, 3.612, -2.112], [4.17, 0.0, -2.112], [2.085, 3.612, -2.112], [2.085, 6.019, -1.277], [4.17, 2.408, -1.277], [-2.085, 6.019, -1.277], [0.0, 2.408, -1.277], [2.085, 6.019, 1.277], [4.17, 2.408, 1.277], [-2.085, 6.019, 1.277], [0.0, 2.408, 1.277], [0.0, 0.0, 2.112], [-2.085, 3.612, 2.112], [4.17, 0.0, 2.112], [2.085, 3.612, 2.112], [0.0, 0.0, 4.666], [-2.085, 3.612, 4.666], [4.17, 0.0, 4.666], [2.085, 3.612, 4.666], [2.085, 6.019, 5.5], [4.17, 2.408, 5.5], [-2.085, 6.019, 5.5], [0.0, 2.408, 5.5], [-1.956, 6.118, 8.061], [1.976, 6.089, 8.102], [4.177, 2.339, 8.106], [0.012, 2.395, 8.062], [-2.112, 3.688, 8.532], [2.125, 3.664, 8.62], [4.184, 7.159, 8.65], [4.197, 0.056, 9.438], [-1.774, 3.679, 11.177], [4.134, 6.359, 11.254], [2.002, 3.448, 11.323], [6.119, 0.892, 11.342], [2.337, 0.555, 11.365], [0.085, 1.777, 11.726], [4.261, 4.157, 11.988], [0.366, 5.926, 12.268], [2.704, 6.701, 13.254], [5.593, 2.025, 13.416], [2.866, 1.932, 13.278], [-2.79, 6.73, 13.425], [-1.319, 4.43, 13.4], [1.463, 4.26, 13.6], [0.069, 1.869, 14.527], [0.059, 6.739, 14.597], [4.235, 4.306, 14.658], [-0.167, 4.201, 15.412], [4.012, 1.819, 15.35], [3.968, 6.638, 15.329], [2.329, 5.683, 15.374], [6.517, 3.265, 15.38], [2.334, 0.854, 15.332], [2.087, 3.172, 16.066], [6.255, 0.803, 16.006], [-2.071, 5.637, 16.029], [3.514, 5.558, 17.473], [-0.656, 3.135, 17.486], [3.52, 0.732, 17.459], [0.739, 5.549, 17.31], [4.908, 3.143, 17.327], [0.733, 0.738, 17.304], [6.331, 0.677, 18.752], [-2.009, 5.492, 18.756], [2.165, 3.08, 18.766], [1.907, 5.422, 19.434], [6.076, 3.007, 19.443], [1.907, 0.607, 19.428], [4.432, 6.882, 19.428], [0.266, 4.472, 19.435], [4.432, 2.059, 19.444], [4.179, 4.406, 20.106], [0.01, 1.994, 20.112], [0.006, 6.815, 20.106], [-2.736, 6.748, 21.548], [1.435, 4.348, 21.557], [5.6, 1.94, 21.576], [2.826, 6.759, 21.393], [-1.345, 4.351, 21.385], [2.817, 1.932, 21.418]]}, "structure_relaxed_in_r2scan": {"lattice_angstrom": [[8.341, 0.0, 0.0], [-4.17, 7.223, 0.0], [4.439, -2.314, 40.095]], "species": ["Ta", "Ta", "Ta", "B", "B", "B", "B", "B", "B", "Ta", "Ta", "Ta", "Ta", "Ta", "Ta", "Ta", "Ta", "Ta", "S", "S", "S", "S", "S", "S", "Cd", "Cd", "Cd", "Cd", "S", "S", "S", "S", "Cd", "Cd", "Cd", "Cd", "S", "S", "S", "S", "Cd", "Cd", "Cd", "Cd", "S", "S", "S", "S", "Cd", "Cd", "Cd", "Cd", "S", "S", "S", "S", "Cd", "Cd", "Cd", "Cd", "S", "S", "S", "S", "Cd", "Cd", "Cd", "Cd", "S", "S", "S", "S", "Cd", "Cd", "Cd", "Cd", "S", "S", "S", "S", "S", "Ta", "Ta", "S", "Ta", "Ta", "Ta", "Ta", "Ta", "Ta", "Ta", "Ta", "Ta", "B", "B", "B", "B", "B", "B", "Ta", "Ta", "Ta", "Ta", "Ta", "Ta", "Ta", "Ta", "Ta", "Ta", "Ta", "Ta", "B", "B", "B", "B", "B", "B", "Ta", "Ta", "Ta", "Ta", "Ta", "Ta", "Ta", "Ta", "Ta"], "cartesian_positions_angstrom": [[0.312, 2.467, -17.216], [0.305, 7.259, -17.235], [4.46, 4.84, -17.216], [4.653, 7.307, -16.597], [2.288, 5.947, -16.578], [2.216, 1.087, -16.575], [4.69, 2.537, -16.526], [0.421, 4.856, -16.544], [-1.908, 3.526, -16.485], [-1.736, 5.936, -15.825], [6.602, 1.217, -15.822], [2.415, 3.581, -15.749], [0.966, 1.242, -14.607], [0.99, 6.013, -14.603], [3.813, 5.988, -14.684], [3.791, 1.234, -14.687], [5.175, 3.611, -14.436], [-0.374, 3.629, -14.487], [6.584, 0.392, -13.468], [-1.852, 6.813, -13.495], [0.582, 2.14, -12.345], [0.544, 5.105, -12.397], [4.245, 5.105, -12.373], [4.249, 2.094, -12.435], [-1.782, 3.593, -11.795], [2.428, 3.632, -11.353], [8.107, 0.083, -11.227], [-0.338, 7.131, -11.252], [-2.026, 3.603, -9.144], [2.136, 3.599, -8.835], [8.295, -0.002, -8.754], [4.109, 0.017, -8.775], [4.275, 2.469, -8.054], [-0.01, 2.462, -8.054], [-2.125, 5.917, -8.046], [2.021, 5.988, -8.026], [2.085, 6.019, -5.5], [4.17, 2.408, -5.5], [-2.085, 6.019, -5.5], [0.0, 2.408, -5.5], [0.0, 0.0, -4.666], [-2.085, 3.612, -4.666], [4.17, 0.0, -4.666], [2.085, 3.612, -4.666], [0.0, 0.0, -2.112], [-2.085, 3.612, -2.112], [4.17, 0.0, -2.112], [2.085, 3.612, -2.112], [2.085, 6.019, -1.277], [4.17, 2.408, -1.277], [-2.085, 6.019, -1.277], [0.0, 2.408, -1.277], [2.085, 6.019, 1.277], [4.17, 2.408, 1.277], [-2.085, 6.019, 1.277], [0.0, 2.408, 1.277], [0.0, 0.0, 2.112], [-2.085, 3.612, 2.112], [4.17, 0.0, 2.112], [2.085, 3.612, 2.112], [0.0, 0.0, 4.666], [-2.085, 3.612, 4.666], [4.17, 0.0, 4.666], [2.085, 3.612, 4.666], [2.085, 6.019, 5.5], [4.17, 2.408, 5.5], [-2.085, 6.019, 5.5], [0.0, 2.408, 5.5], [-2.137, 6.021, 7.978], [1.964, 6.057, 8.095], [4.178, 2.206, 8.072], [-0.002, 2.434, 8.06], [-2.204, 3.596, 8.821], [2.189, 3.609, 8.667], [4.118, 7.22, 8.732], [4.026, -0.24, 9.368], [-0.798, 4.642, 10.863], [4.552, 6.661, 11.267], [2.72, 4.074, 11.34], [6.726, 1.741, 11.371], [2.703, 1.187, 11.361], [0.588, 2.696, 11.797], [5.152, 4.478, 11.9], [0.947, 6.608, 12.347], [3.304, 7.326, 13.29], [6.161, 2.532, 13.598], [3.392, 2.499, 13.32], [-2.288, 7.251, 13.332], [-0.704, 4.89, 13.344], [2.057, 4.85, 13.58], [0.627, 2.453, 14.632], [0.592, 7.328, 14.668], [4.791, 4.872, 14.666], [0.45, 4.814, 15.434], [4.59, 2.42, 15.413], [4.615, 7.248, 15.344], [2.833, 6.215, 15.401], [7.05, 3.828, 15.422], [2.795, 1.37, 15.357], [2.663, 3.722, 16.094], [6.842, 1.33, 16.08], [-1.505, 6.168, 16.043], [4.095, 6.11, 17.43], [-0.084, 3.699, 17.448], [4.076, 1.28, 17.435], [1.304, 6.108, 17.429], [5.469, 3.694, 17.427], [1.297, 1.284, 17.416], [6.837, 1.332, 18.811], [-1.505, 6.147, 18.794], [2.668, 3.741, 18.804], [2.828, 6.206, 19.477], [6.979, 3.789, 19.48], [2.808, 1.381, 19.481], [4.629, 7.242, 19.488], [0.457, 4.838, 19.482], [4.632, 2.432, 19.48], [4.79, 4.877, 20.148], [0.615, 2.465, 20.151], [0.611, 7.282, 20.142], [-2.175, 7.317, 21.48], [1.991, 4.908, 21.444], [6.164, 2.493, 21.48], [3.38, 7.31, 21.595], [-0.798, 4.911, 21.557], [3.364, 2.501, 21.566]]}}], "notes_on_the_results": {"notes": ["in cell 1 the two interfaces together are rich in the semiconductor's anions, as the search could choose among a face's endings and add atoms; a real contact with fewer to draw on could have another barrier", "at electron barriers under 0.18 eV the Fermi level is inside r²SCAN's own conduction band, whose electrons may hold the barrier up", "the search could add or remove atoms at the chemical potentials given, as if from a reservoir, and the interface energy includes what that gained; had the two crystals been their only source, with pure elements left over, the same cells would give 2.05 J/m², or less if those elements reacted in turn", "the calculated gap is 0.2 to 0.4 eV narrower than the measured one"]}, "run_times": ["structure search with the learned potential PET-MAD (126 atoms): 823 s on 16 vCPUs (AMD EPYC).", "r²SCAN relaxation in our DFT code (126 atoms): 787 s on 16 vCPUs (AMD EPYC).", "r²SCAN single point in our DFT code (126 atoms): 634 s on 16 vCPUs (AMD EPYC)."]}